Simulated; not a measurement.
{"reaction": "AsMe2(NEtMe) → AsMe2 + NEtMe", "what": "Loss of NEtMe from (ethylmethylamino)dimethylarsine as a radical, in the gas", "ligands": {"Me": "methyl", "NEtMe": "ethylmethylamido"}, "about": "Each species is calculated as one uncharged molecule in vacuum, in its lowest form found, whatever its form in a real solid, liquid or vapour. Molecules are chosen to fill series, and some have never been made.", "series": ["Loss of NEtMe from MMe2(NEtMe) as a radical, in the gas", "Loss of X from AsMe2X as a radical, in the gas", "Loss of NEtMe from As(NEtMe)Z2 as a radical, in the gas"], "method": {"program": "The DFT code, in Gaussian basis sets, with all electrons and scalar relativity (X2C).", "structures": "Shapes, conformers and spins were searched with the learned potential OrbMol-v2. The lowest few of each spin were then relaxed in PBE0-D3(BJ), which also gave the harmonic vibrations. That used x2c-TZVPPall on C and H, and the energies' basis on other atoms.", "energies": "Single points on those structures, each with a search for lower electronic states, in x2c-TZVPPall (quadruple zeta from K on) with added diffuse functions, and with no counterpoise correction. Open shells are unrestricted, and so is a singlet where that lowers it. Each species has the spin that is lowest in ωB97M-V, which is the main method. ωB97M(2) is a double hybrid.", "CCSD(T)": "On restricted Hartree–Fock orbitals, in x2c-TZVPPall, plus MP2's change on going to x2c-QZVPPall with added diffuse functions. Hf to Hg instead have cc-pwCVTZ-PP and cc-pwCVQZ-PP, with core potentials. The valence is correlated, with any shells just under it, and the rest is frozen. It isn't extrapolated to a complete basis.", "thermal_terms": "An ideal gas at 1 bar, of rigid rotors with PBE0-D3(BJ)'s unscaled harmonic vibrations. The entropy of modes under about 100 cm⁻¹ is damped by Grimme's formula. Only one conformer counts, so entropies and free energies of floppy molecules are rough. All the methods share these terms, and the spin–orbit shift.", "charges_and_bond_orders": "Intrinsic charges and spin populations come from the DFT code's own form of intrinsic atomic orbitals, and bond orders are Wiberg–Mayer indices in similar orbitals.", "spin_orbit_coupling": "Only degenerate radicals' first-order lowering is counted, from their PBE0 orbitals, or for a free atom from the DFT code's built-in PBE atom."}, "check_against_measurements": "This reaction counts as unchecked, as the check had too few cases like it. On 36 measured main-group bond enthalpies (nearly all to H, halogens or alkyls, and none of them to Ga or In), ωB97M-V is off by a mean of 10 kJ/mol (3.1%), and passes the marks that were set beforehand.", "check_of_the_search": "Of 139 random reactions that were searched again, with 2.5 times the effort and other random starts, 0 of 263 species and 2 of 32 saddles came out over 4 kJ/mol lower. The largest fall in a barrier was 41 kJ/mol (13%). The reaction enthalpies moved by a mean of 0.1 kJ/mol (0.04%). That leaves out 1 whose repeat hadn't ended.", "products_less_reactants": {"enthalpy_at_298_K_kJ_per_mol": {"ωB97M-V": 234.1, "PBE0-D3(BJ)": 224.8, "r²SCAN-D4": 209.8, "ωB97M(2)": 246.7, "CCSD(T)": 241.4}, "agreement": "The 5 values agree on its sign. They span 37 kJ/mol, or 16% of ωB97M-V's.", "its_parts_kJ_per_mol": {"ωB97M-V electronic energy": 247.2, "spin–orbit shift": 0.0, "PBE0-D3(BJ) zero-point energy": -16.0, "heating to 298 K": 2.9}, "PBE0-D3(BJ)_entropy_at_298_K_J_per_mol_K": 195, "ωB97M-V_Gibbs_energy_at_1_bar_kJ_per_mol": {"298 K": 176, "500 K": 136, "700 K": 98}, "D3(BJ)_dispersion's_part_of_PBE0's_value_kJ_per_mol": 18.9}, "the_broken_bond_in_PBE0-D3(BJ)": {"ligand": "NEtMe", "distances_Å": {"As–N": 1.854}, "bond_order": 0.9, "relaxed_force_constant_N_per_m": 279, "ligand's_intrinsic_charge_e": -0.29, "ligand's_Bader_charge_e": -0.49, "electronic_energy_to_part_the_unrelaxed_fragments_kJ_per_mol": 249, "their_relaxation_afterwards_kJ_per_mol": {"the rest": -1, "the ligand": -11}}, "ceilings_on_the_rate": {"method": "A rough ceiling, as no path was searched: the equilibrium constant, times the rate at which the two products would rejoin if every collision of hard spheres 5 Å across did so, and at most kT/h. A barrier to rejoining, a change of spin or the need to line up makes the real rate lower, perhaps by powers of ten. It's the forward rate alone, in the high-pressure limit, so a small molecule at a reactor's pressure can be far slower, and a surface far faster. The rates aren't checked against measurements, and an error of 10 kJ/mol changes one 8-fold at 300 °C. The methods share their entropies, whose error can be tenfold too, and isn't in the spread.", "200 °C": {"log10_of_the_rate_per_s": {"ωB97M-V": -5.8, "PBE0-D3(BJ)": -4.8, "r²SCAN-D4": -3.1, "ωB97M(2)": -7.2, "CCSD(T)": -6.6}, "spread_across_methods_in_powers_of_ten": 4.1, "in_ωB97M-V": {"set_by": "the products' parting", "ΔH_kJ_per_mol": 233, "log10_of_the_prefactor_of_exp(−ΔH/RT)_per_s": 19.9}}, "300 °C": {"log10_of_the_rate_per_s": {"ωB97M-V": -1.4, "PBE0-D3(BJ)": -0.5, "r²SCAN-D4": 0.8, "ωB97M(2)": -2.5, "CCSD(T)": -2.0}, "spread_across_methods_in_powers_of_ten": 3.4, "in_ωB97M-V": {"set_by": "the products' parting", "ΔH_kJ_per_mol": 232, "log10_of_the_prefactor_of_exp(−ΔH/RT)_per_s": 19.7}}, "400 °C": {"log10_of_the_rate_per_s": {"ωB97M-V": 1.7, "PBE0-D3(BJ)": 2.5, "r²SCAN-D4": 3.6, "ωB97M(2)": 0.8, "CCSD(T)": 1.2}, "spread_across_methods_in_powers_of_ten": 2.9, "in_ωB97M-V": {"set_by": "the products' parting", "ΔH_kJ_per_mol": 231, "log10_of_the_prefactor_of_exp(−ΔH/RT)_per_s": 19.6}}}, "species": [{"species": "AsMe2(NEtMe)", "name": "(ethylmethylamino)dimethylarsine", "formula": "C5H14AsN", "spin": "singlet", "starts_relaxed": {"by the learned potential": 32, "by DFT, until clearly higher": 3}, "in_PBE0-D3(BJ)": {"bonds_to_the_centre": [{"ligand": "Me", "count": 1, "distances_Å": {"As–C": 1.957}, "bond_order": 0.96, "relaxed_force_constant_N_per_m": 247, "ligand's_intrinsic_charge_e": -0.19}, {"ligand": "Me", "count": 1, "distances_Å": {"As–C": 1.969}, "bond_order": 0.94, "relaxed_force_constant_N_per_m": 232, "ligand's_intrinsic_charge_e": -0.21}, {"ligand": "NEtMe", "count": 1, "distances_Å": {"As–N": 1.854}, "bond_order": 0.9, "relaxed_force_constant_N_per_m": 279, "ligand's_intrinsic_charge_e": -0.29}], "angles_degrees": {"C–As–C": [96], "C–As–N": [98, 103]}, "centre's_charge_e": {"intrinsic": 0.68, "Bader": 1.11}, "dipole_moment_D": 0.95, "highest_filled_level_eV": -6.05, "orbital_gap_eV": 5.84, "zero_point_energy_kJ_per_mol": 484.3, "entropy_at_298_K_J_per_mol_K": 428, "strongest_harmonic_infrared_bands_[cm⁻¹,km/mol]": [[1022, 62], [2978, 66], [3012, 59], [3044, 57], [3115, 64]], "atoms_Å": "As 0.000 0.000 0.000; C 1.916 -0.348 0.194; H 2.251 -1.174 -0.434; H 2.127 -0.572 1.238; H 2.457 0.555 -0.093; C -0.010 -0.001 -1.969; H 0.518 0.891 -2.310; H -1.036 0.041 -2.333; H 0.486 -0.883 -2.376; C -3.080 -1.580 -0.140; C -1.983 -1.733 0.906; N -0.621 -1.697 0.411; C -0.262 -2.819 -0.418; H -3.010 -0.609 -0.637; H -4.066 -1.646 0.324; H -3.021 -2.357 -0.904; H -2.119 -2.683 1.438; H -2.088 -0.942 1.654; H -0.784 -2.859 -1.385; H -0.483 -3.751 0.113; H 0.810 -2.813 -0.623"}}, {"species": "AsMe2", "name": "dimethylarsenic", "formula": "C2H6As", "spin": "doublet", "⟨S²⟩_in_ωB97M-V": 0.753, "starts_relaxed": {"by the learned potential": 16, "by DFT, until clearly higher": 1}, "in_PBE0-D3(BJ)": {"bonds_to_the_centre": [{"ligand": "Me", "count": 2, "distances_Å": {"As–C": 1.963}, "bond_order": 1.01, "relaxed_force_constant_N_per_m": 243, "ligand's_intrinsic_charge_e": -0.17}], "angles_degrees": {"C–As–C": [96]}, "centre's_charge_e": {"intrinsic": 0.34, "Bader": 0.58}, "centre's_intrinsic_spin_population": 0.99, "dipole_moment_D": 1.13, "highest_filled_level_eV": -5.79, "orbital_gap_eV": 3.56, "zero_point_energy_kJ_per_mol": 190.6, "entropy_at_298_K_J_per_mol_K": 309, "strongest_harmonic_infrared_bands_[cm⁻¹,km/mol]": [[589, 31], [912, 22], [1459, 19], [3046, 22], [3156, 14]], "atoms_Å": "As 0.000 0.000 0.000; C 1.621 -0.310 -1.063; H 2.457 0.257 -0.650; H 1.878 -1.371 -1.050; H 1.450 0.003 -2.092; C 0.733 -0.680 1.690; H -0.020 -0.608 2.472; H 1.035 -1.723 1.577; H 1.607 -0.094 1.979"}}, {"species": "NEtMe", "name": "ethylmethylaminyl radical", "formula": "C3H8N", "smiles": "CC[N]C", "spin": "doublet", "⟨S²⟩_in_ωB97M-V": 0.754}], "run_times": ["search over shapes, conformers and spins, with the learned potential OrbMol-v2, 3 runs (9 to 21 atoms): 18 to 164 s each on 4 vCPUs (AMD EPYC, Intel Xeon).", "PBE0-D3(BJ) relaxations and vibrations, in the DFT code (21 atoms): 321 s on 8 vCPUs (AMD EPYC).", "single points in four functionals, with PBE0's charges and bond orders, in the DFT code (21 atoms): 161 s on 8 vCPUs (AMD EPYC).", "PBE0-D3(BJ) relaxations and vibrations, in the DFT code, 2 runs (9 to 12 atoms): 32 to 40 s each on 4 vCPUs (AMD EPYC).", "single points in four functionals, with PBE0's charges and bond orders, in the DFT code, 2 runs (9 to 12 atoms): 40 to 47 s each on 4 vCPUs (AMD EPYC).", "CCSD(T) in a triple-zeta basis, and MP2 in a quadruple-zeta one, in the DFT code (21 atoms): 569 s on 16 vCPUs (AMD EPYC).", "CCSD(T) in a triple-zeta basis, and MP2 in a quadruple-zeta one, in the DFT code, 2 runs (9 to 12 atoms): 69 to 94 s each on 8 vCPUs (AMD EPYC).", "PBE0-D3(BJ) single points of the two unrelaxed fragments, in the DFT code (9 atoms): 11 s on 4 vCPUs (AMD EPYC)."]}